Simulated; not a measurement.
{"series": "CH3NC(CH3)NCH* → CH3NC(CH3)NC* + H*, on the clean faces of conductors", "what_changes": "the face", "about": "These values are gathered from the members' own records, and the series may have further members that aren't given here. A pair of members is compared in the methods that have both. The methods disagree on it if two put it in opposite orders, each by more than any stated margin, and it's otherwise too close to tell if one is within that margin. Signs are counted likewise. A percentage is null where the mean size is within the margin. Agreement between methods doesn't show that they're right.", "quantities": [{"quantity": "the reaction's energy, in eV", "methods_and_checks": ["Plane-wave PAW DFT. rev-vdW-DF2 made the structures and vibrations, from starts that learned potentials proposed, and r²SCAN+rVV10, optB88-vdW and RPBE are single points on those structures. optB88-vdW is close kin to rev-vdW-DF2, so their agreement shows little, and RPBE has no dispersion, so it binds large fragments too weakly. A star marks what is adsorbed. Each fragment is alone in its cell on a clean face, where a film that grows is crowded and rough. Energies are electronic, with no zero-point energy unless they say so. Against 9 binding energies of H, O and small molecules on Ru, Rh and Ir, derived from measurements, the mean absolute error was 0.33 eV (29% of the mean size) in rev-vdW-DF2, 0.49 (43%) in r²SCAN+rVV10, 0.33 (29%) in optB88-vdW and 0.29 (25%) in RPBE. In rev-vdW-DF2, all of them were too strong. RPBE's error is mostly that of NH₃ and two alkanes, which it binds too weakly or not at all. In rev-vdW-DF2, 7 differences between them of over 0.2 eV (0.61 on average) were 25% off, and 100% had the right sign. So rev-vdW-DF2 missed our pass mark (0.2 eV and 25%, with differences under 50% off and 85% right in sign). Trends between faces are barely tested. No measured case had a halogen, a precursor or a large ligand, or was on Mo or a compound."], "members": [{"member": "Co(0001)", "rev-vdW-DF2": -0.18, "r²SCAN+rVV10": -0.09, "optB88-vdW": -0.19, "RPBE": -0.34}, {"member": "CoSi(100)", "rev-vdW-DF2": 0.55, "optB88-vdW": 0.56, "RPBE": 0.5}, {"member": "Cu(111)", "rev-vdW-DF2": 0.13, "r²SCAN+rVV10": 0.12, "optB88-vdW": 0.15, "RPBE": -0.05}, {"member": "Ir(111)", "rev-vdW-DF2": -0.1, "r²SCAN+rVV10": -0.14, "optB88-vdW": -0.11, "RPBE": -0.3}, {"member": "Ni(111)", "rev-vdW-DF2": -0.38, "r²SCAN+rVV10": -0.22, "optB88-vdW": -0.38, "RPBE": -0.53}, {"member": "NiAl(110)", "rev-vdW-DF2": 0.21, "r²SCAN+rVV10": 0.25, "optB88-vdW": 0.21, "RPBE": 0.03}, {"member": "Rh(111)", "rev-vdW-DF2": -0.21, "r²SCAN+rVV10": -0.26, "optB88-vdW": -0.2, "RPBE": -0.38}, {"member": "RhAl(110)", "rev-vdW-DF2": -0.03, "r²SCAN+rVV10": 0.0, "optB88-vdW": -0.02, "RPBE": -0.27}, {"member": "Ru(0001)", "rev-vdW-DF2": -0.12, "r²SCAN+rVV10": -0.23, "optB88-vdW": -0.08, "RPBE": -0.24}, {"member": "Ru(10-15)", "rev-vdW-DF2": -0.46, "r²SCAN+rVV10": -0.55, "optB88-vdW": -0.41, "RPBE": -0.65}]}, {"quantity": "the barrier, as the rise from the reactants to the highest of them, the top and the products, in eV", "methods_and_checks": ["Plane-wave PAW DFT. rev-vdW-DF2 made the structures and vibrations, from starts that learned potentials proposed, and r²SCAN+rVV10, optB88-vdW and RPBE are single points on those structures. optB88-vdW is close kin to rev-vdW-DF2, so their agreement shows little, and RPBE has no dispersion, so it binds large fragments too weakly. A star marks what is adsorbed. Each fragment is alone in its cell on a clean face, where a film that grows is crowded and rough. Energies are electronic, with no zero-point energy unless they say so. Against 15 barriers of small molecules on Ru, Rh, Ir and NiAl, derived from measurements (three are those of functionals that match molecular beams, one of them RPBE), the mean absolute error was 0.41 eV (46% of the mean size) in rev-vdW-DF2, 0.50 (55%) in r²SCAN+rVV10, 0.35 (39%) in optB88-vdW and 0.16 (18%) in RPBE. On average rev-vdW-DF2 put the 7 from the gas 0.56 eV (77%) too low, the 5 splittings on the surface 0.29 eV (31%) too low and the 3 recombinations 0.28 eV (22%) too high. In rev-vdW-DF2, 29 differences between them of over 0.2 eV (0.87 on average) were 58% off, and 86% had the right sign. So rev-vdW-DF2 missed our pass mark (0.2 eV and 25%, with differences under 50% off and 85% right in sign). RPBE met it. Trends between faces are barely tested. No measured case had a halogen, a precursor or a large ligand, or was on Mo or a silicide."], "members": [{"member": "Co(0001)", "rev-vdW-DF2": 1.0, "r²SCAN+rVV10": 1.31, "optB88-vdW": 1.11, "RPBE": 1.42}, {"member": "CoSi(100)", "note": "On a rigid slab the saddle has no imaginary mode, so its lowest one is left out of the rates. ", "rev-vdW-DF2": 1.07, "r²SCAN+rVV10": 1.09, "optB88-vdW": 1.16, "RPBE": 1.14}, {"member": "Cu(111)", "rev-vdW-DF2": 0.95, "r²SCAN+rVV10": 1.0, "optB88-vdW": 0.99, "RPBE": 0.8}, {"member": "Ir(111)", "rev-vdW-DF2": 0.82, "r²SCAN+rVV10": 0.75, "optB88-vdW": 0.86, "RPBE": 0.76}, {"member": "Ni(111)", "rev-vdW-DF2": 0.49, "r²SCAN+rVV10": 0.64, "optB88-vdW": 0.5, "RPBE": 0.31}, {"member": "NiAl(110)", "rev-vdW-DF2": 0.91, "r²SCAN+rVV10": 0.92, "optB88-vdW": 0.93, "RPBE": 1.02}, {"member": "Rh(111)", "note": "On the lowest proposed path DFT found no saddle, and its start relaxed straight to the products. ", "optB88-vdW": 0.6, "RPBE": 0.43}, {"member": "RhAl(110)", "rev-vdW-DF2": 0.96, "r²SCAN+rVV10": 1.03, "optB88-vdW": 0.97, "RPBE": 0.74}, {"member": "Ru(0001)", "r²SCAN+rVV10": 0.51, "optB88-vdW": 0.63, "RPBE": 0.55}, {"member": "Ru(10-15)", "rev-vdW-DF2": 0.41, "r²SCAN+rVV10": 0.37, "optB88-vdW": 0.49, "RPBE": 0.18}]}]}